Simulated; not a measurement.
{"material": "Ir on 3C-SiC(110)", "family": "contacts to silicon carbide", "design": {"semiconductor": "3C-SiC", "face": "(110)", "contact": "Ir"}, "name": "Ir on 3C-SiC(110)", "semiconductor": "3C-SiC", "semiconductor_face": "(110)", "contact": "Ir", "contact_structure": "fcc", "contact_space_group": "Fm-3m", "spin": "none, so any magnetic order is left out", "terminating_element": null, "segregated_element": null, "method": "Periodic cells of alternating semiconductor and contact, each with two interfaces and its own orientation of the contact, which takes the strain. The learned potential PET-MAD chose each cell's endings and arrangement. Our DFT code then relaxed all but the semiconductor's middle in r²SCAN (PAW, 480 eV). A barrier joins r²SCAN's Fermi level to the bulk's HSE06 band edges through the electrostatic potential in that middle, with spin–orbit coupling in the valence edge. It and the interface energy are means of the cell's two interfaces. The interface energy is against the bulk semiconductor and the strained contact, whose strain energy is the learned potential's, at the chemical potentials given, which are in the middle of any range that is left free, and against the pure element for any added atoms. That with no reservoir has each cell at the potentials that favour it least, of those that the two crystals allow. A relaxation has settled once its forces are under 0.12 eV/Å and the next step promises under 0.03 eV, or once they are under 0.35 eV/Å and two steps have gained under 0.03 eV.", "check_against_measurements": {"summary": "This method failed its comparison with measurements on such contacts. Against 8 published barriers of cleanly laid or reacted contacts on bare 6H-SiC, it was 0.39 eV off (root mean square), and 0.18 eV too high on average. Seven more, on oxygen-covered 3C-SiC, were 0.71 eV too low. Over all 15, the difference between two contacts was 0.51 eV off, which is worse than the 0.41 eV of predicting none, and had the right sign in only 12 of 23 pairs that differ by 0.2 eV or more. Most compounds, and interface energies, are unchecked. The calculated gaps are 0.11 to 0.14 eV under the measured ones in Hara's thesis (Kyoto University). So these values are this method's, and aren't known to be a real contact's.", "properties": {}}, "notes": ["every interface is clean and at 0 K; the search lets the outer 3 to 4 Å of each crystal mix, which for a reactive metal can take up most or all of the contact, as that may be only 11 Å thick", "the search is short and can miss the lowest arrangement, and the barriers have no image lowering or band bending", "the k-mesh is shifted to leave out the zone's centre, so states at a band's very edge aren't sampled; a negative barrier means that the Fermi level lies in the band, and its size is rough", "VASP supplied the band edges' small steps from the k-mesh to the true extrema, and the spin–orbit shift"], "caution": "Some of these results are doubtful; see the notes after them.", "electron_barrier_eV": 0.95, "hole_barrier_eV": 1.27, "hse06_band_gap_eV": 2.22, "interface_energy_J_per_m2": 1.48, "interface_energy_with_no_reservoir_J_per_m2": 1.91, "values_are": "means over the cells", "cells_without_a_result": 0, "barrier_standard_error_eV": 0.27, "barrier_standard_error_is": "from the 0.27 eV by which such a contact's cells usually scatter", "chemical_potentials_against_the_elements_eV": {"Si": -0.36, "C": -0.36, "Ir": 0.0}, "cells": [{"contact_face": "(110)", "contact_strains_percent": [-1.9, -1.9], "area_angstrom2": 40.2, "formula": "C40Ir35Si46", "electron_barrier_eV": 0.95, "hole_barrier_eV": 1.27, "interface_energy_J_per_m2": 1.48, "k_mesh": [6, 4, 1], "largest_force_eV_per_angstrom": 0.058, "relaxation_settled": true, "thickest_mixed_layer_angstrom": 2.3, "contact_atoms": 35, "contact_atoms_over_3.6_angstrom_from_the_semiconductors": 15, "structure_from_the_learned_potential": {"lattice_angstrom": [[3.079, 4.354, 0.0], [-6.157, 4.354, 0.0], [-3.449, 2.102, 35.69]], "species": ["Ir", "Ir", "Ir", "Ir", "Ir", "Ir", "Si", "Ir", "Ir", "Ir", "Ir", "Ir", "Si", "Si", "C", "Si", "Si", "Si", "Si", "C", "C", "C", "C", "Si", "C", "Si", "C", "Si", "Si", "C", "Si", "C", "Si", "C", "Si", "C", "Si", "C", "Si", "C", "Si", "C", "Si", "C", "Si", "C", "Si", "C", "Si", "C", "Si", "C", "Si", "C", "Si", "C", "Si", "C", "Si", "C", "Si", "C", "Si", "C", "Si", "C", "Si", "C", "Si", "C", "Si", "C", "Si", "C", "Si", "C", "C", "Si", "Si", "C", "C", "Si", "Si", "C", "Si", "C", "C", "Si", "C", "C", "Si", "Si", "C", "Si", "Si", "Si", "Si", "Ir", "Ir", "Ir", "Ir", "Ir", "Ir", "Ir", "Ir", "Ir", "Ir", "Ir", "Ir", "Ir", "Ir", "Ir", "Ir", "Ir", "Ir", "Ir", "Ir", "Ir", "Ir", "Ir", "Ir"], "cartesian_positions_angstrom": [[2.084, 5.457, -14.226], [0.539, 3.294, -14.521], [-2.578, 5.46, -14.408], [-1.06, 7.623, -14.549], [1.372, 1.17, -13.189], [-0.301, 5.441, -13.092], [-1.296, 3.177, -12.779], [-3.514, 3.519, -11.98], [1.062, 3.427, -11.892], [-2.495, 6.161, -11.742], [-1.357, 1.504, -10.901], [-4.83, 5.482, -10.596], [-3.154, 8.027, -10.336], [0.005, 4.422, -10.034], [-1.564, 5.406, -9.947], [-3.002, 4.269, -9.84], [-1.489, 2.22, -8.577], [-1.551, 6.5, -8.438], [1.49, 2.159, -8.472], [0.018, 3.358, -8.446], [-3.108, 7.543, -8.484], [-3.086, 3.206, -8.359], [-1.514, 1.107, -6.989], [-0.008, -0.014, -6.987], [-4.632, 5.42, -6.924], [0.01, 4.391, -6.913], [-1.548, 5.436, -6.891], [-3.08, 4.346, -6.884], [-1.547, 6.536, -5.377], [-3.077, 3.255, -5.364], [-4.622, 6.529, -5.395], [-3.087, 7.623, -5.405], [-1.526, 2.179, -5.411], [0.008, 3.275, -5.388], [-3.079, 4.354, -3.848], [-1.539, 5.442, -3.848], [-6.157, 4.354, -3.848], [-4.618, 5.442, -3.848], [0.0, 4.354, -3.848], [-1.539, 1.088, -3.848], [-1.539, 6.531, -2.309], [-3.079, 3.265, -2.309], [-4.618, 6.531, -2.309], [-3.079, 7.619, -2.309], [-1.539, 2.177, -2.309], [0.0, 3.265, -2.309], [-3.079, 4.354, -0.77], [-1.539, 5.442, -0.77], [-6.157, 4.354, -0.77], [-4.618, 5.442, -0.77], [0.0, 4.354, -0.77], [-1.539, 1.088, -0.77], [-1.539, 6.531, 0.77], [-3.079, 3.265, 0.77], [-4.618, 6.531, 0.77], [-3.079, 7.619, 0.77], [-1.539, 2.177, 0.77], [0.0, 3.265, 0.77], [-3.079, 4.354, 2.309], [-1.539, 5.442, 2.309], [-6.157, 4.354, 2.309], [-4.618, 5.442, 2.309], [0.0, 4.354, 2.309], [-1.539, 1.088, 2.309], [-1.539, 6.531, 3.848], [-3.079, 3.265, 3.848], [-4.618, 6.531, 3.848], [-3.079, 7.619, 3.848], [-1.539, 2.177, 3.848], [0.0, 3.265, 3.848], [-3.078, 4.348, 5.399], [-1.54, 5.44, 5.388], [-6.158, 4.356, 5.386], [-4.615, 5.439, 5.385], [0.002, 4.355, 5.384], [-1.54, 1.094, 5.4], [0.007, 3.262, 6.911], [1.548, 2.174, 6.924], [-1.549, 6.531, 6.929], [-3.08, 7.624, 6.915], [-3.084, 3.26, 6.95], [-1.537, 2.182, 6.958], [-0.001, 4.367, 8.427], [-1.549, 5.416, 8.454], [0.002, 0.018, 8.453], [-4.617, 5.437, 8.467], [-1.53, 1.09, 8.51], [-3.078, 4.333, 8.516], [-3.078, 7.598, 9.9], [-0.036, 3.32, 9.944], [-1.563, 6.502, 9.983], [1.514, 2.217, 9.982], [-3.052, 3.164, 10.021], [-1.485, 2.105, 10.154], [-0.132, 4.513, 11.399], [-2.882, 8.08, 11.71], [-3.206, 3.816, 11.769], [-4.579, 5.63, 12.088], [-1.944, 5.846, 12.244], [-1.289, 1.033, 12.472], [0.083, 3.159, 13.217], [-2.422, 3.339, 13.922], [-3.582, 7.403, 14.055], [-0.591, 5.385, 14.424], [-5.323, 5.315, 14.529], [-2.935, 5.362, 15.658], [-4.481, 3.192, 15.752], [-1.419, 1.032, 15.714], [0.148, 3.201, 15.807], [-0.629, 5.362, 17.105], [-3.701, 7.544, 17.107], [-2.164, 3.194, 17.08], [-5.247, 5.376, 17.148], [0.144, 3.176, 18.517], [-2.945, 5.374, 18.477], [-1.398, 1.014, 18.459], [-4.475, 3.188, 18.507], [-5.253, 5.363, 19.913], [-2.181, 3.194, 19.84], [-3.712, 7.552, 19.87], [-0.614, 5.36, 19.865]]}, "structure_relaxed_in_r2scan": {"lattice_angstrom": [[3.079, 4.354, 0.0], [-6.157, 4.354, 0.0], [-3.526, 2.025, 35.659]], "species": ["Ir", "Ir", "Ir", "Ir", "Ir", "Ir", "Si", "Ir", "Ir", "Ir", "Ir", "Ir", "Si", "Si", "C", "Si", "Si", "Si", "Si", "C", "C", "C", "C", "Si", "C", "Si", "C", "Si", "Si", "C", "Si", "C", "Si", "C", "Si", "C", "Si", "C", "Si", "C", "Si", "C", "Si", "C", "Si", "C", "Si", "C", "Si", "C", "Si", "C", "Si", "C", "Si", "C", "Si", "C", "Si", "C", "Si", "C", "Si", "C", "Si", "C", "Si", "C", "Si", "C", "Si", "C", "Si", "C", "Si", "C", "C", "Si", "Si", "C", "C", "Si", "Si", "C", "Si", "C", "C", "Si", "C", "C", "Si", "Si", "C", "Si", "Si", "Si", "Si", "Ir", "Ir", "Ir", "Ir", "Ir", "Ir", "Ir", "Ir", "Ir", "Ir", "Ir", "Ir", "Ir", "Ir", "Ir", "Ir", "Ir", "Ir", "Ir", "Ir", "Ir", "Ir", "Ir", "Ir"], "cartesian_positions_angstrom": [[2.134, 5.55, -14.316], [0.617, 3.369, -14.505], [-2.501, 5.553, -14.426], [-0.982, 7.704, -14.535], [1.436, 1.235, -13.184], [-0.234, 5.478, -13.088], [-1.353, 3.224, -12.883], [-3.53, 3.511, -11.945], [1.064, 3.473, -11.852], [-2.476, 6.166, -11.736], [-1.328, 1.534, -10.922], [-4.848, 5.512, -10.616], [-3.127, 8.03, -10.313], [0.002, 4.439, -10.016], [-1.567, 5.395, -9.924], [-3.023, 4.294, -9.833], [-1.504, 2.218, -8.567], [-1.554, 6.497, -8.423], [1.498, 2.139, -8.472], [0.021, 3.346, -8.453], [-3.106, 7.537, -8.48], [-3.092, 3.212, -8.368], [-1.518, 1.1, -6.993], [-0.01, -0.022, -6.976], [-4.637, 5.416, -6.922], [0.004, 4.384, -6.912], [-1.55, 5.431, -6.884], [-3.086, 4.345, -6.881], [-1.549, 6.535, -5.374], [-3.08, 3.254, -5.366], [-4.624, 6.526, -5.394], [-3.09, 7.619, -5.401], [-1.529, 2.179, -5.411], [0.007, 3.272, -5.388], [-3.079, 4.354, -3.848], [-1.539, 5.442, -3.848], [-6.157, 4.354, -3.848], [-4.618, 5.442, -3.848], [0.0, 4.354, -3.848], [-1.539, 1.088, -3.848], [-1.539, 6.531, -2.309], [-3.079, 3.265, -2.309], [-4.618, 6.531, -2.309], [-3.079, 7.619, -2.309], [-1.539, 2.177, -2.309], [0.0, 3.265, -2.309], [-3.079, 4.354, -0.77], [-1.539, 5.442, -0.77], [-6.157, 4.354, -0.77], [-4.618, 5.442, -0.77], [0.0, 4.354, -0.77], [-1.539, 1.088, -0.77], [-1.539, 6.531, 0.77], [-3.079, 3.265, 0.77], [-4.618, 6.531, 0.77], [-3.079, 7.619, 0.77], [-1.539, 2.177, 0.77], [0.0, 3.265, 0.77], [-3.079, 4.354, 2.309], [-1.539, 5.442, 2.309], [-6.157, 4.354, 2.309], [-4.618, 5.442, 2.309], [0.0, 4.354, 2.309], [-1.539, 1.088, 2.309], [-1.539, 6.531, 3.848], [-3.079, 3.265, 3.848], [-4.618, 6.531, 3.848], [-3.079, 7.619, 3.848], [-1.539, 2.177, 3.848], [0.0, 3.265, 3.848], [-3.081, 4.349, 5.398], [-1.542, 5.44, 5.391], [-6.16, 4.354, 5.386], [-4.618, 5.438, 5.385], [0.001, 4.355, 5.381], [-1.541, 1.093, 5.398], [0.004, 3.262, 6.907], [1.544, 2.174, 6.923], [-1.552, 6.531, 6.932], [-3.083, 7.621, 6.917], [-3.087, 3.26, 6.951], [-1.54, 2.184, 6.951], [-0.003, 4.366, 8.418], [-1.552, 5.418, 8.461], [-0.007, 0.016, 8.451], [-4.626, 5.434, 8.467], [-1.533, 1.091, 8.499], [-3.084, 4.334, 8.512], [-3.093, 7.6, 9.91], [-0.028, 3.319, 9.942], [-1.571, 6.508, 9.986], [1.512, 2.208, 9.976], [-3.063, 3.167, 10.028], [-1.498, 2.127, 10.12], [-0.105, 4.536, 11.379], [-2.893, 8.065, 11.72], [-3.2, 3.79, 11.798], [-4.587, 5.609, 12.094], [-1.944, 5.826, 12.239], [-1.246, 1.12, 12.448], [0.2, 3.226, 13.192], [-2.327, 3.351, 13.953], [-3.539, 7.389, 14.073], [-0.586, 5.432, 14.409], [-5.332, 5.334, 14.494], [-2.929, 5.37, 15.675], [-4.464, 3.204, 15.747], [-1.414, 1.03, 15.743], [0.129, 3.212, 15.787], [-0.624, 5.373, 17.071], [-3.706, 7.551, 17.088], [-2.158, 3.203, 17.099], [-5.25, 5.381, 17.095], [0.145, 3.194, 18.485], [-2.938, 5.381, 18.473], [-1.403, 1.019, 18.458], [-4.476, 3.204, 18.483], [-5.25, 5.378, 19.87], [-2.177, 3.193, 19.838], [-3.709, 7.559, 19.842], [-0.618, 5.371, 19.856]]}}], "notes_on_the_results": {"notes": ["in its cell the two crystals have mixed, so the interface isn't abrupt: the barrier there is that of the mixed layer found, and not of the contact's own crystal and face, and the interface energy includes the heat of that reaction, as far as this thin cell and short search let it go", "the search could add or remove atoms at the chemical potentials given, as if from a reservoir, and the interface energy includes what that gained; had the two crystals been their only source, with pure elements left over, the same cells would give 1.91 J/m², or less if those elements reacted in turn"]}, "run_times": ["structure search with the learned potential PET-MAD (121 atoms): 713 s on 16 vCPUs (AMD EPYC).", "r²SCAN relaxation in our DFT code (121 atoms): 335 s on 16 vCPUs (Intel Xeon).", "r²SCAN single point in our DFT code (121 atoms): 334 s on 16 vCPUs (AMD EPYC)."]}